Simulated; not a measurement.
{"formula": "La3ZnSn", "space_group": "C2/m", "property": "orbital make-up of the electronic states", "method": {"name": "r²SCAN, with Löwdin's projections of the states", "program": "our DFT code", "known_error": "In our tests on 61 crystals, our DFT code and VASP agreed within 0.05 eV on a centre and 1 point on a share nine times in ten, but another choice of orbitals often changes a share by 10 to 60% of itself, and typically moves a centre by 0.1 eV, or by 0.3 for an early metal's d and 0.7 for a metal's p."}, "notes": ["Our DFT code projects the states on free atoms' orbitals, made orthogonal by Löwdin's method, and our own script averages over energy, so counts and shares are approximate.", "A shell's centre is the mean energy of the middle 80% of its filled states, over all its element's atoms, and its marks are the means around their 10% and 90% points. Its count includes its share of the bonds, so a formally empty shell has one too.", "In our tests against measurement (in arXiv:1505.05245 and arXiv:2007.11150), r²SCAN put the d states of Zn and Cd 1.6 to 3.2 eV too high.", "Energies are from the Fermi level, and states are counted down to −12 eV, or −17 for La 5d, Zn 3d, Sn 5s and Sn 5p. A shell may have gaps between its marks, so its centre is a mean and needn't be a level. Weight in a distant band can pull a mark far out, and the centre too.", "Densities of states are of both spins, and are converged to about 5%, except beside narrow peaks and in dips. Those at the Fermi level are averaged over about 0.1 eV, so beside a steep edge they take in its tail.", "The rest of the states lies in shells that aren't named, such as most elements' outer s, or in no orbital, as between the atoms. Most metals' empty p shells aren't projected on, so their neighbours' counts and shares take in part of that weight.", "The d shell of La is wide enough to take in part of the neighbours' states, so its weight in the filled states and at the Fermi level can be too high.", "The f shell of La is empty in the free atom, so its count is mixed in from other states, and its weight in the filled states and at the Fermi level depends much on the projection.", "These states are calculated without spin–orbit coupling, which would split Sn 5p."], "structure": {"cell": {"a": 18.809, "b": 4.767, "c": 6.935, "beta": 94.31}, "sites": [["La", "4i", 0.0028, 0, 0.2719], ["La", "4i", 0.2093, 0, 0.6151], ["La", "4i", 0.3783, 0, 0.9698], ["Zn", "4i", 0.2234, 0, 0.0882], ["Sn", "4i", 0.4027, 0, 0.4805]], "relaxed_in": "r²SCAN", "starting_structure": "a calculated one from the Alexandria database"}, "values": {"filled_shells": {"La 5d": {"electrons_per_atom": 2.3, "centre_eV": -1.37, "lower_mark_eV": -4.5, "upper_mark_eV": -0.3}, "La 4f": {"electrons_per_atom": 0.1, "centre_eV": -0.95, "lower_mark_eV": -3.3, "upper_mark_eV": -0.2}, "Zn 3d": {"electrons_per_atom": 9.9, "centre_eV": -7.19, "lower_mark_eV": -7.4, "upper_mark_eV": -7.0}, "Sn 5s": {"electrons_per_atom": 1.3, "centre_eV": -7.04, "lower_mark_eV": -7.5, "upper_mark_eV": -6.1}, "Sn 5p": {"electrons_per_atom": 2.8, "centre_eV": -1.76, "lower_mark_eV": -2.6, "upper_mark_eV": -0.7}}, "states_at_the_fermi_level_per_eV_per_atom": 0.74, "mean_states_per_eV_per_atom_in_ranges_from_the_fermi_level": {"−1.5 to 0 eV": 0.88, "−0.3 to 0 eV": 0.8, "0 to 0.3 eV": 0.86, "0 to 1.5 eV": 1.21}, "shares_at_the_fermi_level_percent": {"La 5d": 69, "La 4f": 7, "Sn 5p": 7, "the rest": 16}, "states_at_the_fermi_level_per_eV_per_atom_of_its_element": {"La 5d": 0.86, "La 4f": 0.092, "Zn 3d": 0.01, "Sn 5s": 0.016, "Sn 5p": 0.26}}, "ground_state": {"method": "r²SCAN", "program": "our DFT code", "energy_above_hull_meV_per_atom": 89, "magnetic_order": "none"}, "notes_on_the_results": {"notes": ["Within 1.5 eV of the Fermi level the density of states, per eV and atom and averaged over about 0.1 eV, is highest (2.40) at the upper end of that range. Within 1.5 eV of the Fermi level it is lowest (0.68) at the lower end of that range."]}, "run_times": {"this_property": ["Our DFT code, r²SCAN single point with density of states (10 atoms, 320 k-points, 1,960-point k-mesh for the density of states): 68 s on 16 vCPUs (AMD EPYC)."]}}